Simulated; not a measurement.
{"formula": "MgZnSeS", "space_group": "R3m", "property": "point defect", "of": {"defect": "Al on Mg's site"}, "method": {"name": "r²SCAN supercell at one k-point, searched from several starting structures in PBEsol, corrected for its size, and set against HSE06's band edges", "program": "VASP 6.6.1, with our DFT code for the band edges and the permittivity, and pydefect 0.10.1 for the correction"}, "notes": ["Charges from +1 to −1 were calculated, in a supercell of 48 atoms whose images lie 10.6 Å apart. There, at one mean-value k-point, away from Γ, VASP relaxed twelve defect structures with PBEsol, and then, with r²SCAN, the best at each charge that the defect held. A relaxation stops, often at its first step in the second functional, once it is predicted to gain under 4 meV more in the first or 8 meV in the second, and that gain is counted. One that runs out of steps may have up to 50 meV left. The size correction (after Kumagai and Oba) uses a static permittivity of 7.6 to 7.9 by axis.", "The remaining notes are on the crystal's structure and ground state.", "The gap in r²SCAN is typically 20 to 30% too narrow, by our tests."], "caution": "Some of these results are doubtful; see the notes after them.", "structure": {"cell": {"a": 4.011, "c": 19.619}, "sites": [["Mg", "3a", 0, 0, 0], ["Zn", "3a", 0, 0, 0.4923], ["Se", "3a", 0, 0, 0.8683], ["S", "3a", 0, 0, 0.3731]], "relaxed_in": "r²SCAN", "starting_structure": "a calculated one from the Alexandria database"}, "values": {"host_band_gap_eV": 3.02, "stable_charges": [1, 0], "transition_levels": [{"charges": "+1/0", "above_valence_band_eV": 2.98, "below_conduction_band_eV": 0.04, "kind": "shallow donor"}], "formation_energy_with_fermi_level_at_valence_band_top_eV": {"+1": -1.8, "0": 1.18, "-1": 4.82}, "formation_energy_with_fermi_level_in_mid_gap_eV": -0.29, "growth_for_these_energies": {"favours_the_defect": "most", "chemical_potentials_from_elements_at_0_K_eV": {"Al": -0.07, "Mg": -1.25}, "in_equilibrium_with": ["the phases into which the crystal would decompose, in its place", "elemental Zn", "solid MgS from the Materials Project", "solid ZnSe from the Materials Project", "solid MgAl₂S₄ from the Materials Project", "solid ZnAl₂Se₄ from the Materials Project"]}}, "ground_state": {"method": "r²SCAN", "program": "our DFT code", "energy_above_hull_meV_per_atom": 26, "magnetic_order": "none"}, "notes_on_the_results": {"notes": ["Aligned by the mean electrostatic potential, HSE06's valence-band top lies 0.36 eV below r²SCAN's, and its conduction-band bottom 0.13 eV above r²SCAN's, whose gap is 2.53 eV with the supercell's settings. Unless it is said below, a deep level stays put while those edges move, so its depth changes by that edge's shift.", "The level (+1/0) is shallow: no deeper state of its electron was found by a search that began in PBEsol, and a hydrogen-like model with a calculated band mass of 0.19 free-electron masses binds it by roughly 0.042 eV. No negative state was found to be stable in the gap (though the crossing (+1/−1) lies only 0.29 eV inside the conduction band).", "At a charge of +1, it has 3 S at 2.30 Å and 1 Se at 2.44 Å, where Mg had 3 S at 2.44 Å and 1 Se at 2.58 Å.", "At a charge of −1 it or the atoms near it can rearrange, but the best such structure that was found misses being stable by 0.61 eV where it comes nearest: it has 2 S at 2.41 Å, 1 Se at 2.54 Å and 2 Mg at 2.84 Å, where Mg had 3 S at 2.44 Å and 1 Se at 2.58 Å (of which 1 S is now 3.64 Å away), and lies 1.3 Å off the site.", "These energies put the crystal 26 meV per atom above its competing phases of other formulas, which is within the functional's error, so it is taken as level with them, which narrows the chemical potentials' range or fixes them.", "With the Fermi level less than 1.80 eV above the valence-band top its energy is below zero, so it would form until it had pushed the Fermi level back.", "Only the nearest neighbours are listed, so longer bonds may be left out. HSE06 often makes so wide a gap too narrow, by a few tenths of an eV or, in the widest, by over 2 eV, so levels may lie further from one edge or both than is given, and one just inside the true gap may be missed. The edges' error also passes into the formation energies of charged states, and of those with a shallow or localised carrier."], "on_the_method": {"known_error": "Twenty donors' levels were 0.15 eV from measured ones on average, but the seven deeper than 0.1 eV were 0.4 off and the worst 1.4; formation energies were 0.5 eV off for Schottky and Frenkel pairs, nearly all in halides, and a like calculation of neutral oxygen vacancies was 0.8 eV off."}}, "run_times": {"this_property": ["Our DFT code, r²SCAN single point (4 atoms, 108 k-points): 4 s on 4 vCPUs (AMD EPYC).", "Our DFT code, HSE06 single point (4 atoms, 108 k-points): 11 s on 16 vCPUs (AMD EPYC).", "Our DFT code, r²SCAN single point with band energies (4 atoms, 196 k-points, bands at 4 k-points): 5 s on 4 vCPUs (AMD EPYC).", "Our DFT code, r²SCAN DFPT Γ-point phonons, permittivity and Born charges with their ground state (4 atoms, 196 k-points, further k-points of its own for the field's response): 27 s on 4 vCPUs (AMD EPYC).", "pydefect, finite-size charge corrections, 14 runs: 2 to 3 s each on 4 vCPUs (AMD EPYC), summing to 30 s.", "Its runs, timed or not, include those on the perfect crystal, and any on an element, but not those behind its hull of competing phases."]}}